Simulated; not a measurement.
{"formula": "Mg(NH3)2Br2", "space_group": "Pnma", "property": "spin–orbit splittings at the band edges", "method": {"name": "r²SCAN with spin–orbit coupling", "program": "dft", "known_error": "In our tests on 11 semiconductors with no atom heavier than tellurium, r²SCAN's split-off energies were typically 5% under the measured ones (in Carrier and Wei, arXiv:cond-mat/0403409), while its gaps are usually too narrow, and its spin splittings have had only one test against measurement (Sakano et al., arXiv:1205.3005)."}, "notes": ["The bands, and so the gap, were made self-consistent with spin–orbit coupling, with no atom moved.", "The crystal has an inversion, which with time reversal keeps every level twofold, so no band's spins are split.", "The remaining notes are on the crystal's structure and ground state.", "The gap in r²SCAN+rVV10 is typically 20 to 30% too narrow, by our tests."], "values": {"r²SCAN_gap_without_the_coupling_eV": 4.95, "r²SCAN_gap_with_the_coupling_eV": 4.88, "valence_top_at": "Γ", "conduction_bottom_at": "Γ", "valence_spin_splitting_meV": 0, "valence_spin_splitting_coefficient_α_eV_Å": 0, "conduction_spin_splitting_meV": 0, "conduction_spin_splitting_coefficient_α_eV_Å": 0}, "structure": {"cell": {"a": 5.897, "b": 7.892, "c": 11.794}, "sites": [["Mg", "4c", 0.0018, 0.25, 0.0002], ["N", "4c", 0.2383, 0.25, 0.6236], ["N", "4c", 0.255, 0.25, 0.1291], ["H", "4c", 0.295, 0.25, 0.7051], ["H", "4c", 0.4172, 0.25, 0.0994], ["H", "8d", 0.1333, 0.1477, 0.6168], ["H", "8d", 0.2438, 0.1479, 0.1818], ["Br", "8d", 0.2227, 0.0017, 0.8857]], "relaxed_in": "r²SCAN+rVV10", "starting_structure": "a calculated one from the Materials Project"}, "ground_state": {"method": "r²SCAN+rVV10", "program": "dft", "energy_above_hull_meV_per_atom": 0, "magnetic_order": "none"}, "notes_on_the_results": {"notes": ["Without the coupling, neither edge is a threefold level that lies clear of the other bands, so no split-off energy is given."]}, "run_times": {"this_property": ["r²SCAN single point (44 atoms, 16 k-points): 14 s on 4 vCPUs (AMD EPYC).", "r²SCAN single point (44 atoms, 80 k-points): 11 s on 16 vCPUs (AMD EPYC).", "r²SCAN single point with band energies (44 atoms, 16 k-points, bands at 58 k-points): 13 s on 16 vCPUs (AMD EPYC).", "r²SCAN single point with band energies (44 atoms, 16 k-points, bands at 4 k-points): 13 s on 4 vCPUs (AMD EPYC).", "r²SCAN+SOC single point with band energies (44 atoms, 16 k-points, with a search for the band edges over many further k-points): 21 s on 16 vCPUs (AMD EPYC).", "Together these used 14 vCPU-minutes."]}}